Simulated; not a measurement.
{"formula": "Ba2AgBiO6", "space_group": "C2/m", "property": "Bader charges", "method": {"name": "r²SCAN, with Bader's analysis of the density", "program": "our DFT code", "known_error": "In our tests on over 100 crystals, our DFT code's and VASP's mean charges of an element differed by 0.01 e in the median, and by about 0.3 e at most, in perchlorates, where our DFT code's match a calculation with all the electrons."}, "notes": ["A Bader charge is not an oxidation state: in a salt it's usually smaller, and in an alloy it also counts how the atoms share the space.", "Our own script averages the atoms' charges, and gives any maximum of the density on a bond between two like atoms of a non-metal or metalloid to those atoms.", "The values leave out spin–orbit coupling.", "The remaining notes are on the crystal's structure and ground state.", "In our tests on oxides and fluorides of Cu or Ag that is beyond divalent, the gap in r²SCAN was typically 45 to 65% narrower than HSE06's, which may itself be too wide."], "values": {"mean_charges_e": {"Ag": 1.2, "Ba": 1.61, "Bi": 2.52, "O": -1.16}, "mean_basin_volumes_Å3": {"Ag": 14.1, "Ba": 23.2, "Bi": 12.7, "O": 13.9}}, "structure": {"cell": {"a": 11.107, "b": 5.771, "c": 5.784, "beta": 122.13}, "sites": [["Ag", "2a", 0, 0, 0], ["Ba", "4i", 0.2518, 0, 0.7346], ["Bi", "2d", 0, 0.5, 0.5], ["O", "4i", 0.2863, 0, 0.2326], ["O", "8j", 0.0452, 0.243, 0.2861]], "relaxed_in": "r²SCAN", "starting_structure": "a calculated one from the Alexandria database"}, "ground_state": {"method": "r²SCAN", "program": "our DFT code", "energy_above_hull_meV_per_atom": 34, "magnetic_order": "none"}, "run_times": {"this_property": ["Our DFT code, r²SCAN single point with Bader charges (10 atoms, 245 k-points): 18 s on 4 vCPUs (AMD EPYC)."]}}